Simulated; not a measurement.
{"formula": "SrMgSn3", "space_group": "I-4m2", "property": "relaxed structure and formation energy", "method": {"name": "r²SCAN", "program": "dft", "known_error": "On alloys and other crystals with few anions or none in our tests, it missed measured formation enthalpies by 0.05 eV per atom and volumes by 1.5% on average. Its competing phases and elements may have used any of our builds. Put on one zero, their energies agreed within 0.13 meV per atom in nine of ten, but about one magnetic run in fifty ended in another state."}, "notes": ["A learned potential took the relaxation's first steps, and DFT finished it. No distortion of lower symmetry was looked for, except any that an order of spins or orbitals brings, so the crystal may be unstable against one.", "The values with spin–orbit coupling rest on a further run, with no atom moved. All the others leave it out.", "The hull is built from a list of measured and predicted phases of these elements, in the same method. Most of those were relaxed by a learned potential and then loosely by DFT, which in a few left the potential's cell as it was.", "The states at the Fermi level are averaged over about 0.1 eV.", "A label such as Sn1 counts that element's sites, in the structure's order.", "The formation energy is relative to fcc Sr (ferromagnetic in r²SCAN, unlike the real metal; the moments lower that metal by about 8 meV per Sr atom), hcp Mg and grey Sn.", "Our list of phases has no other structure of this formula, so none was compared.", "r²SCAN puts grey tin, the reference for Sn, about 0.1 eV per atom too far below white tin, the metal (against the real difference in Mehl et al., arXiv:2010.07168). So a metal's formation energy can be about 0.1 eV too high for each Sn atom, as our fit to measured intermetallics also finds, with a wide scatter. That changes its energy above the hull only where elemental Sn is a competing phase."], "values": {"formation_energy_eV_per_atom": -0.336, "energy_above_hull_meV_per_atom": 104, "cohesive_energy_eV_per_atom": 2.99, "band_gap_eV": 0.0, "states_at_fermi_level_per_eV_per_atom": 0.44, "unenhanced_sommerfeld_coefficient_mJ_per_K2_per_mol_of_atoms": 1.03, "density_g_per_cm3": 5.22, "volume_Å3_per_atom": 29.8, "magnetic_order": "none", "formation_energy_with_spin_orbit_eV_per_atom": -0.337, "band_gap_with_spin_orbit_eV": 0.0, "states_at_fermi_level_with_spin_orbit_per_eV_per_atom": 0.44, "dimensions_of_bonding": 3, "is_polar": false, "nearest_neighbours_Å": {"Mg–Sn": 3.03, "Sn–Sn": 3.03, "Sr–Sn": 3.6}, "neighbours": {"Sr": "12 Sn (8 at 3.60 and 4 at 4.18 Å) and 4 Mg at 4.18 Å", "Mg": "8 Sn (4 at 3.03 and 4 at 3.27 Å) and 4 Sr at 4.18 Å", "Sn1": "4 Sn at 3.03 Å, 4 Mg at 3.27 Å and 4 Sr at 4.18 Å", "Sn2": "2 Mg at 3.03 Å, 3 Sn (2 at 3.03 and 1 at 3.04 Å) and 4 Sr at 3.60 Å"}, "lowest_mixture_of_other_formulas": [{"formula": "SrSn2", "space_group": "P6_3mc", "share_of_atoms": 0.6, "formation_energy_eV_per_atom": -0.604, "structure_is_by_analogy": true}, {"formula": "Mg2Sn", "space_group": "Fm-3m", "share_of_atoms": 0.3, "formation_energy_eV_per_atom": -0.26, "structure_is_from": "the Materials Project"}, {"formula": "Sn", "share_of_atoms": 0.1}], "energy_above_that_mixture_meV_per_atom": 104}, "structure": {"cell": {"a": 4.622, "c": 13.95}, "sites": [["Sr", "2a", 0, 0, 0], ["Mg", "2c", 0, 0.5, 0.25], ["Sn", "2d", 0, 0.5, 0.75], ["Sn", "4e", 0, 0, 0.391]], "relaxed_in": "r²SCAN", "before_relaxation": {"source": "a calculated one from the Alexandria database", "space_group": "I-4m2", "cell": {"a": 4.626, "c": 14.122}, "sites": [["Sr", "2a", 0, 0, 0], ["Mg", "2c", 0, 0.5, 0.25], ["Sn", "2d", 0, 0.5, 0.75], ["Sn", "4e", 0, 0, 0.3928]]}}, "notes_on_the_results": {"notes": ["No moments survive from a start with parallel spins."]}, "run_times": {"relaxation_and_ground_state": ["The learned potential PET-MAD, first guess at the structure, which DFT may not use (5 atoms): 9 s on 4 vCPUs (Intel Xeon).", "r²SCAN single point, 4 runs (5 atoms): from 5 s (243 k-points, light settings) to 13 s (576 k-points) on 4 vCPUs (AMD EPYC), summing to 37 s.", "r²SCAN relaxation, 2 runs (5 atoms): 12 s (243 k-points, 5 steps) and 21 s (576 k-points, 4 steps) on 4 vCPUs (AMD EPYC).", "r²SCAN single point with band energies (5 atoms, 288 k-points, bands at 153 k-points): 14 s on 4 vCPUs (AMD EPYC).", "r²SCAN single point with density of states (5 atoms, 147 k-points, 1,176-point k-mesh for the density of states): 13 s on 4 vCPUs (AMD EPYC).", "r²SCAN+SOC single point with density of states (5 atoms, 147 k-points, 1,176-point k-mesh for the density of states): 10 s on 16 vCPUs (AMD EPYC).", "Together these used 9.7 vCPU-minutes."]}}